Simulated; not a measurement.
{"subject": "Diffusion of Ni along the Σ19 (331)[1-10] symmetric tilt boundary of Cu (fcc)", "series": ["Solutes and the host's own atoms diffusing along the Σ19 (331)[1-10] symmetric tilt boundary of Cu (fcc), in which the moving element changes", "Diffusion of Ni along grain boundaries of Cu (fcc), in which the boundary changes", "Diffusion of Ni along the Σ19 (331)[1-10] symmetric tilt boundary of metals, in which the host changes"], "method": "Plane-wave PAW r²SCAN, at a cutoff of 480 eV, with no spin–orbit coupling, zero-point energy, tunnelling or entropy. The periodic cell has 224 sites and one defect, 10.1 Å from its images. Its size is fixed, as are the atoms at its second boundary, 11.7 Å away. The perfect crystal's cell has 108 sites, and meshes that are about as dense. A learned potential proposed the defect's forms and the hops between them, some of several atoms at once, within about 4.5 Å of the boundary. An optimiser of ours then relaxed on r²SCAN's forces the forms that might be lowest, and the forms and saddles of the lowest routes, aiming at 0.03 eV/Å, on 4 k-points and with a Gaussian smearing of 0.25 eV. It passed by those of the host's hops that the potential, corrected by the case's DFT results, put about 0.3 eV or more under their route's top. Hops in which atoms pass from site to site in a ring round the cell were left out. Each relaxed hop was traced from end to end, in steps that move no atom by more than about 1 Å, so a short one may have no points but its ends and its top. No frequencies were calculated. Each energy is a single point on 24 k-points, with a search for lower electronic states, extrapolated from a smearing of 0.15 eV. There the program solves a few k-points and interpolates to the rest, and the search's trials take a coarser mesh. The other methods are such single points on r²SCAN's deciding structures, on 24 k-points, scaled to their own volume of Cu: PBEsol (360 eV, lengths × 0.9964) and RPBE (360 eV, lengths × 1.0269). Lengths, charges and moments are r²SCAN's. A route is a chain of hops that carries Ni on without end, at least partly along the named direction, and its migration barrier is its highest point over that defect's lowest form. A guest and its vacancy or extra atom travel together, within about half the cell's width, so routes on which they part are left out. Each activation energy counts from the lowest state in its own cell, so where the boundary binds the mover it can have a higher one than the crystal and still carry more. An activation energy adds the cost of forming that defect from the lowest state of Ni in the same cell, with the host's atoms taken from or given to the perfect crystal.", "known_errors": "In random cases without a gap, a second search, twice as hard and on another potential, changed the easiest direction's value by 0.03 eV on average (2% of the mean value), and by over 0.1 eV in 4 of 32, and the other direction's by 0.02 eV on average (1% of the mean value), and by over 0.1 eV in 3 of 32. In tests, mostly of metals' grain boundaries, a new search in a cell of about twice the area changed the easiest direction's value by 0.15 eV on average (8% of the mean value), and by over 0.1 eV in 7 of 12, and the other direction's by 0.13 eV on average (6% of the mean value), and by over 0.1 eV in 3 of 11. One ordered boundary or interface at 0 K isn't a real one, which is more disordered and has many routes.", "lab_check": "This sort missed its lab check, of activation energies in metals. Differences between guests in one metal were off by 0.41 eV, or 148% of their measured size. Differences between metals' self-diffusion were off by 0.50 eV, or 54% of their measured size. Most guests' measurements are of the triple product, which includes segregation, and were compared with the route's top over the guest in the perfect crystal. The median of three of our higher-energy boundaries stood for a polycrystal. Each was taken in its easiest direction, though a real polycrystal needs the harder ones too.", "clean_boundary": {"method": "r²SCAN", "crystal": "fcc", "sigma": 19, "disorientation_deg": 26.53, "energy_J_m2": 0.893, "excess_volume_A": 0.22, "work_of_separation_J_m2": 2.73, "roomiest_hole_radius_A": 2.01, "roomiest_hole_radius_in_the_bulk_A": 1.79, "repeat_in_coincidence_cells": 2, "found_by": "A search of 4,883 trials on interatomic potentials, ranked by the learned PET-MAD, varied the grains' slide, the boundary's number of atoms and its repeat, at the crystal's composition. r²SCAN relaxed the lowest candidates, and this is the lowest of those that ended soundly, or the simplest that ties with it. Another form lies within 3% of its energy."}, "doubts": ["Some of these results are doubtful; see the notes after them."], "in_the_perfect_crystal": [{"defect": "Ni on a site", "searched": {"PET-MAD": {"starts": 5, "forms": 1}, "r²SCAN": {"forms": 1}}, "forms": [{"form": "A", "Ni": {"neighbours_A": {"Cu": [2.51, 2.51, 2.51, 2.51, 2.52, 2.52, 2.52, 2.52, 2.52, 2.52, 2.52, 2.52]}, "next_atom_beyond_those_A": 3.57, "Voronoi_volume_A3": 11.3, "from_the_nearest_Cu_site_A": 0.0, "Bader_charge_e": -0.08, "moment_muB": -0.0}, "over_the_lowest_form_eV": {"r²SCAN": 0.0}}], "lowest_form_over_the_lowest_state_of_Ni_here_eV": {"r²SCAN": 0.0, "PBEsol": 0.0, "RPBE": 0.0}}, {"defect": "Ni in place of Cu, with one Cu vacancy", "searched": {"PET-MAD": {"starts": 20, "forms": 6, "paths": 10}, "r²SCAN": {"forms": 6, "paths": 2}}, "forms": [{"form": "A", "Ni": {"neighbours_A": {"Cu": [2.51, 2.51, 2.51, 2.51, 2.51, 2.51, 2.51, 2.51, 2.52, 2.52, 2.52, 2.52]}, "next_atom_beyond_those_A": 3.57, "Voronoi_volume_A3": 11.2, "from_the_nearest_Cu_site_A": 0.01, "Bader_charge_e": -0.09, "moment_muB": 0.0}, "emptiest_Cu_site_before_it_was_emptied": {"neighbours_A": {"Cu": [2.53, 2.53, 2.53, 2.53, 2.53, 2.53, 2.53, 2.53, 2.53, 2.53, 2.53, 2.53]}, "next_atom_beyond_those_A": 3.58, "Voronoi_volume_A3": 11.4}, "nearest_atom_to_that_site_now_A": 2.49, "Ni_to_that_A": 3.57, "over_the_lowest_form_eV": {"r²SCAN": 0.0}}, {"form": "B", "Ni": {"neighbours_A": {"Cu": [2.51, 2.51, 2.51, 2.51, 2.51, 2.51, 2.52, 2.52, 2.52, 2.52, 2.52, 2.54]}, "next_atom_beyond_those_A": 3.57, "Voronoi_volume_A3": 11.3, "from_the_nearest_Cu_site_A": 0.0, "Bader_charge_e": -0.08, "moment_muB": 0.0}, "emptiest_Cu_site_before_it_was_emptied": {"neighbours_A": {"Cu": [2.53, 2.53, 2.53, 2.53, 2.53, 2.53, 2.53, 2.53, 2.53, 2.53, 2.53, 2.53]}, "next_atom_beyond_those_A": 3.58, "Voronoi_volume_A3": 11.4}, "nearest_atom_to_that_site_now_A": 2.49, "Ni_to_that_A": 5.06, "over_the_lowest_form_eV": {"r²SCAN": 0.04}}, {"form": "C", "Ni": {"neighbours_A": {"Cu": [2.49, 2.49, 2.49, 2.49, 2.51, 2.51, 2.51, 2.51, 2.51, 2.51, 2.51]}, "next_atom_beyond_those_A": 3.56, "Voronoi_volume_A3": 11.9, "from_the_nearest_Cu_site_A": 0.0, "Bader_charge_e": -0.08, "moment_muB": -0.0}, "emptiest_Cu_site_before_it_was_emptied": {"neighbours_A": {"Cu": [2.53, 2.53, 2.53, 2.53, 2.53, 2.53, 2.53, 2.53, 2.53, 2.53, 2.53, 2.53]}, "next_atom_beyond_those_A": 3.58, "Voronoi_volume_A3": 11.4}, "nearest_atom_to_that_site_now_A": 2.48, "Ni_to_that_A": 2.53, "over_the_lowest_form_eV": {"r²SCAN": 0.09}}], "lowest_form_over_the_lowest_state_of_Ni_here_eV": {"r²SCAN": 1.14, "PBEsol": 1.24, "RPBE": 0.99}, "main_hops": [{"hop": 1, "between_forms": ["C", "C"], "atoms_that_move_A": [["Ni", 2.52]], "Ni_at_the_top": {"neighbours_A": {"Cu": [2.33, 2.33, 2.33, 2.33, 2.69, 2.7, 2.7, 2.7]}, "next_atom_beyond_those_A": 3.3, "Voronoi_volume_A3": 14.2, "Bader_charge_e": 0.02, "moment_muB": -0.0}, "top_over_its_two_ends_eV": {"r²SCAN": [1.05, 1.05]}, "top_over_the_lowest_form_eV": {"r²SCAN": 1.14}}], "lowest_route_in_any_direction": {"hops_in_a_repeat": 5, "repeat_A": 2.53, "highest_hop": 1, "migration_barrier_eV": {"r²SCAN": 1.14, "PBEsol": 1.14, "RPBE": 0.99}}}, {"defect": "Ni as an interstitial, or on a site beside an interstitial Cu atom", "not_calculated": "The learned potential put this defect's forms, and any routes that it found, over 1 eV above another's."}], "at_the_boundary": [{"defect": "Ni on a site", "searched": {"PET-MAD": {"starts": 27, "forms": 11}, "r²SCAN": {"forms": 8}}, "forms": [{"form": "A", "Ni": {"height_A": 2.72, "neighbours_A": {"Cu": [2.43, 2.43, 2.45, 2.45, 2.48, 2.48, 2.48, 2.5, 2.5, 2.52, 2.52, 2.71]}, "next_atom_beyond_those_A": 3.49, "Voronoi_volume_A3": 10.9, "from_the_nearest_Cu_site_A": 0.01, "Bader_charge_e": -0.09, "moment_muB": 0.0}, "over_the_lowest_form_eV": {"r²SCAN": 0.0}}, {"form": "B", "Ni": {"height_A": 4.28, "neighbours_A": {"Cu": [2.46, 2.46, 2.47, 2.47, 2.52, 2.52, 2.52, 2.52, 2.53, 2.53, 2.53, 2.55]}, "next_atom_beyond_those_A": 3.5, "Voronoi_volume_A3": 11.1, "from_the_nearest_Cu_site_A": 0.01, "Bader_charge_e": -0.08, "moment_muB": 0.0}, "over_the_lowest_form_eV": {"r²SCAN": 0.04}}, {"form": "C", "Ni": {"height_A": 4.13, "neighbours_A": {"Cu": [2.48, 2.49, 2.5, 2.5, 2.51, 2.51, 2.51, 2.52, 2.59, 2.59, 2.59, 2.6]}, "next_atom_beyond_those_A": 3.55, "Voronoi_volume_A3": 11.5, "from_the_nearest_Cu_site_A": 0.01, "Bader_charge_e": -0.07, "moment_muB": -0.0}, "over_the_lowest_form_eV": {"r²SCAN": 0.05}}], "lowest_form_over_the_lowest_state_of_Ni_here_eV": {"r²SCAN": 0.0, "PBEsol": 0.0, "RPBE": 0.0}}, {"defect": "Ni in place of Cu, with one Cu vacancy", "searched": {"PET-MAD": {"starts": 263, "forms": 238, "paths": 211}, "r²SCAN": {"forms": 29, "paths": 14, "further_tops_looked_at": 6}}, "forms": [{"form": "A", "Ni": {"height_A": 2.72, "neighbours_A": {"Cu": [2.4, 2.43, 2.45, 2.45, 2.46, 2.47, 2.48, 2.49, 2.5, 2.52, 2.55, 2.72]}, "next_atom_beyond_those_A": 3.49, "Voronoi_volume_A3": 10.9, "from_the_nearest_Cu_site_A": 0.01, "Bader_charge_e": -0.09, "moment_muB": -0.0}, "emptiest_Cu_site_before_it_was_emptied": {"height_A": 1.1, "neighbours_A": {"Cu": [2.42, 2.42, 2.44, 2.44, 2.47, 2.47, 2.48, 2.51, 2.51, 2.53, 2.53]}, "next_atom_beyond_those_A": 3.27, "Voronoi_volume_A3": 11.2}, "nearest_atom_to_that_site_now_A": 2.29, "Ni_to_that_A": 4.33, "over_the_lowest_form_eV": {"r²SCAN": 0.0}}, {"form": "B", "Ni": {"height_A": 2.66, "neighbours_A": {"Cu": [2.43, 2.43, 2.47, 2.47, 2.47, 2.47, 2.5, 2.5, 2.51, 2.53, 2.53, 2.66]}, "next_atom_beyond_those_A": 3.51, "Voronoi_volume_A3": 11.0, "from_the_nearest_Cu_site_A": 0.07, "Bader_charge_e": -0.08, "moment_muB": -0.0}, "emptiest_Cu_site_before_it_was_emptied": {"height_A": 0.92, "neighbours_A": {"Cu": [2.42, 2.42, 2.44, 2.44, 2.44, 2.48, 2.53, 2.53, 2.56, 2.56]}, "next_atom_beyond_those_A": 3.12, "Voronoi_volume_A3": 11.9}, "nearest_atom_to_that_site_now_A": 2.3, "Ni_to_that_A": 4.12, "over_the_lowest_form_eV": {"r²SCAN": 0.02}}, {"form": "C", "Ni": {"height_A": 2.66, "neighbours_A": {"Cu": [2.38, 2.45, 2.45, 2.45, 2.45, 2.49, 2.49, 2.5, 2.51, 2.54, 2.61]}, "next_atom_beyond_those_A": 3.39, "Voronoi_volume_A3": 11.7, "from_the_nearest_Cu_site_A": 0.07, "Bader_charge_e": -0.08, "moment_muB": 0.0}, "emptiest_Cu_site_before_it_was_emptied": {"height_A": 1.1, "neighbours_A": {"Cu": [2.42, 2.42, 2.44, 2.44, 2.47, 2.47, 2.48, 2.51, 2.51, 2.53, 2.53]}, "next_atom_beyond_those_A": 3.27, "Voronoi_volume_A3": 11.2}, "nearest_atom_to_that_site_now_A": 2.29, "Ni_to_that_A": 2.38, "over_the_lowest_form_eV": {"r²SCAN": 0.07}}, {"form": "D", "Ni": {"height_A": 1.76, "neighbours_A": {"Cu": [2.42, 2.43, 2.43, 2.44, 2.44, 2.45, 2.53, 2.54, 2.56, 2.57, 2.69]}, "next_atom_beyond_those_A": 3.21, "Voronoi_volume_A3": 11.6, "from_the_nearest_Cu_site_A": 0.04, "Bader_charge_e": -0.1, "moment_muB": -0.0}, "emptiest_Cu_site_before_it_was_emptied": {"height_A": 0.04, "neighbours_A": {"Cu": [2.39, 2.48, 2.51, 2.51, 2.51, 2.51, 2.53, 2.53, 2.73, 2.73, 2.73]}, "next_atom_beyond_those_A": 3.34, "Voronoi_volume_A3": 12.4}, "nearest_atom_to_that_site_now_A": 1.3, "Ni_to_that_A": 2.47, "host_atoms_well_off_their_sites": 1, "over_the_lowest_form_eV": {"r²SCAN": 0.14}}, {"form": "E", "Ni": {"height_A": 1.11, "neighbours_A": {"Cu": [2.4, 2.41, 2.42, 2.42, 2.45, 2.46, 2.46, 2.47, 2.47, 2.53]}, "next_atom_beyond_those_A": 3.19, "Voronoi_volume_A3": 11.7, "from_the_nearest_Cu_site_A": 0.05, "Bader_charge_e": -0.12, "moment_muB": 0.0}, "emptiest_Cu_site_before_it_was_emptied": {"height_A": 0.04, "neighbours_A": {"Cu": [2.39, 2.48, 2.51, 2.51, 2.51, 2.51, 2.53, 2.53, 2.73, 2.73, 2.73]}, "next_atom_beyond_those_A": 3.34, "Voronoi_volume_A3": 12.4}, "nearest_atom_to_that_site_now_A": 2.0, "Ni_to_that_A": 2.47, "over_the_lowest_form_eV": {"r²SCAN": 0.19}}, {"form": "F", "Ni": {"height_A": 0.08, "neighbours_A": {"Cu": [2.39, 2.43, 2.44, 2.45, 2.49, 2.49, 2.53, 2.61, 2.66, 2.7]}, "next_atom_beyond_those_A": 3.4, "Voronoi_volume_A3": 12.6, "from_the_nearest_Cu_site_A": 0.08, "Bader_charge_e": -0.07, "moment_muB": 0.0}, "emptiest_Cu_site_before_it_was_emptied": {"height_A": 1.1, "neighbours_A": {"Cu": [2.42, 2.42, 2.44, 2.44, 2.47, 2.47, 2.48, 2.51, 2.51, 2.53, 2.53]}, "next_atom_beyond_those_A": 3.27, "Voronoi_volume_A3": 11.2}, "nearest_atom_to_that_site_now_A": 2.28, "Ni_to_that_A": 2.44, "over_the_lowest_form_eV": {"r²SCAN": 0.22}}, {"form": "G", "Ni": {"height_A": 0.09, "neighbours_A": {"Cu": [2.38, 2.46, 2.47, 2.47, 2.47, 2.49, 2.52, 2.64, 2.75, 2.76]}, "next_atom_beyond_those_A": 3.13, "Voronoi_volume_A3": 13.0, "from_the_nearest_Cu_site_A": 0.06, "Bader_charge_e": -0.05, "moment_muB": 0.0}, "emptiest_Cu_site_before_it_was_emptied": {"height_A": 1.76, "neighbours_A": {"Cu": [2.44, 2.44, 2.46, 2.46, 2.51, 2.51, 2.53, 2.53, 2.56, 2.56, 2.56]}, "next_atom_beyond_those_A": 3.27, "Voronoi_volume_A3": 11.7}, "nearest_atom_to_that_site_now_A": 2.27, "Ni_to_that_A": 2.48, "over_the_lowest_form_eV": {"r²SCAN": 0.39}}], "main_hops": [{"hop": 1, "between_forms": ["F", "one that isn't listed"], "atoms_that_move_A": [["Cu", 2.15]], "Cu_at_the_top": {"height_A": 0.17, "neighbours_A": {"Cu": [2.37, 2.42, 2.47, 2.58, 2.6, 2.66], "Ni": [2.48]}, "next_atom_beyond_those_A": 3.04, "Voronoi_volume_A3": 14.3, "Bader_charge_e": 0.08, "moment_muB": -0.0}, "top_over_the_lowest_form_eV": {"r²SCAN": 0.52}}, {"hop": 2, "between_forms": ["F", "E"], "atoms_that_move_A": [["Ni", 2.4]], "Ni_at_the_top": {"height_A": 0.61, "neighbours_A": {"Cu": [2.33, 2.33, 2.36, 2.42, 2.47, 2.47, 2.58, 2.6, 2.84]}, "next_atom_beyond_those_A": 3.09, "Voronoi_volume_A3": 12.6, "Bader_charge_e": -0.06, "moment_muB": 0.0}, "top_over_its_two_ends_eV": {"r²SCAN": [0.37, 0.39]}, "top_over_the_lowest_form_eV": {"r²SCAN": 0.58}}, {"hop": 3, "between_forms": ["one that isn't listed", "one that isn't listed"], "atoms_that_move_A": [["Ni", 2.28]], "Ni_at_the_top": {"height_A": 0.19, "neighbours_A": {"Cu": [2.38, 2.44, 2.45, 2.51, 2.52, 2.53, 2.67]}, "next_atom_beyond_those_A": 2.96, "Voronoi_volume_A3": 14.1, "Bader_charge_e": 0.01, "moment_muB": 0.0}, "top_over_the_lowest_form_eV": {"r²SCAN": 0.59}}, {"hop": 4, "between_forms": ["one that isn't listed", "one that isn't listed"], "atoms_that_move_A": [["Ni", 2.29]], "Ni_at_the_top": {"height_A": 0.76, "neighbours_A": {"Cu": [2.35, 2.38, 2.43, 2.44, 2.57, 2.58, 2.59, 2.79]}, "next_atom_beyond_those_A": 3.19, "Voronoi_volume_A3": 14.1, "Bader_charge_e": -0.01, "moment_muB": -0.0}, "top_over_the_lowest_form_eV": {"r²SCAN": 0.6}}, {"hop": 5, "between_forms": ["G", "D"], "atoms_that_move_A": [["Ni", 2.45], ["Cu", 1.15]], "Ni_at_the_top": {"height_A": 0.69, "neighbours_A": {"Cu": [2.4, 2.48, 2.5, 2.53, 2.55, 2.57, 2.65, 2.84, 2.87, 3.05]}, "next_atom_beyond_those_A": 3.22, "Voronoi_volume_A3": 14.3, "Bader_charge_e": 0.01, "moment_muB": -0.0}, "top_over_its_two_ends_eV": {"r²SCAN": [0.27, 0.51]}, "top_over_the_lowest_form_eV": {"r²SCAN": 0.65}}], "lowest_route_along_[1-10]": {"hops_in_a_repeat": 5, "repeat_A": {"[1-10]": 2.53, "[11-6]": 0.0}, "highest_hop": 2, "migration_barrier_eV": {"r²SCAN": 0.58, "PBEsol": 0.55, "RPBE": 0.49}}, "lowest_route_along_[11-6]": {"hops_in_a_repeat": 22, "repeat_A": {"[1-10]": 0.0, "[11-6]": 11.02}, "highest_hop": 5, "migration_barrier_eV": {"r²SCAN": 0.65, "PBEsol": 0.64, "RPBE": 0.57}}}, {"defect": "Ni as an interstitial, or on a site beside an interstitial Cu atom", "searched": {"PET-MAD": {"starts": 169, "forms": 39, "paths": 856}, "r²SCAN": {"forms": 28, "paths": 8, "further_tops_looked_at": 19}}, "forms": [{"form": "A", "Ni": {"height_A": 2.78, "neighbours_A": {"Cu": [2.37, 2.43, 2.44, 2.46, 2.46, 2.46, 2.47, 2.48, 2.49, 2.49, 2.56, 2.8]}, "next_atom_beyond_those_A": 3.5, "Voronoi_volume_A3": 10.8, "from_the_nearest_Cu_site_A": 0.07, "Bader_charge_e": -0.1, "moment_muB": 0.0}, "Cu_atom_farthest_off_a_site": {"height_A": 0.09, "neighbours_A": {"Cu": [2.23, 2.27, 2.29, 2.31, 2.32, 2.35, 2.35, 2.4]}, "next_atom_beyond_those_A": 2.97, "Voronoi_volume_A3": 10.6, "from_the_nearest_Cu_site_A": 1.91}, "Ni_to_that_A": 4.3, "host_atoms_well_off_their_sites": 1, "over_the_lowest_form_eV": {"r²SCAN": 0.0}}, {"form": "B", "Ni": {"height_A": 2.74, "neighbours_A": {"Cu": [2.39, 2.43, 2.45, 2.47, 2.47, 2.48, 2.48, 2.49, 2.51, 2.53, 2.54, 2.73]}, "next_atom_beyond_those_A": 3.48, "Voronoi_volume_A3": 10.9, "from_the_nearest_Cu_site_A": 0.03, "Bader_charge_e": -0.09, "moment_muB": 0.0}, "Cu_atom_farthest_off_a_site": {"height_A": 0.09, "neighbours_A": {"Cu": [2.23, 2.26, 2.29, 2.3, 2.33, 2.34, 2.37, 2.42]}, "next_atom_beyond_those_A": 2.9, "Voronoi_volume_A3": 10.6, "from_the_nearest_Cu_site_A": 1.92}, "Ni_to_that_A": 3.96, "host_atoms_well_off_their_sites": 1, "over_the_lowest_form_eV": {"r²SCAN": 0.01}}, {"form": "C", "Ni": {"height_A": 3.53, "neighbours_A": {"Cu": [2.4, 2.42, 2.45, 2.48, 2.49, 2.51, 2.51, 2.52, 2.53, 2.53, 2.56, 2.57]}, "next_atom_beyond_those_A": 3.47, "Voronoi_volume_A3": 11.0, "from_the_nearest_Cu_site_A": 0.06, "Bader_charge_e": -0.09, "moment_muB": -0.0}, "Cu_atom_farthest_off_a_site": {"height_A": 0.1, "neighbours_A": {"Cu": [2.23, 2.27, 2.29, 2.31, 2.33, 2.34, 2.36, 2.42]}, "next_atom_beyond_those_A": 2.94, "Voronoi_volume_A3": 10.6, "from_the_nearest_Cu_site_A": 1.92}, "Ni_to_that_A": 4.34, "host_atoms_well_off_their_sites": 1, "over_the_lowest_form_eV": {"r²SCAN": 0.03}}, {"form": "D", "Ni": {"height_A": 0.1, "neighbours_A": {"Cu": [2.23, 2.24, 2.28, 2.28, 2.32, 2.34, 2.37, 2.44]}, "next_atom_beyond_those_A": 2.84, "Voronoi_volume_A3": 10.5, "from_the_nearest_Cu_site_A": 1.93, "Bader_charge_e": -0.18, "moment_muB": 0.0}, "over_the_lowest_form_eV": {"r²SCAN": 0.11}}, {"form": "E", "Ni": {"height_A": 0.96, "neighbours_A": {"Cu": [2.41, 2.41, 2.42, 2.43, 2.44, 2.44, 2.5, 2.51, 2.52, 2.55]}, "next_atom_beyond_those_A": 3.2, "Voronoi_volume_A3": 11.7, "from_the_nearest_Cu_site_A": 0.08, "Bader_charge_e": -0.11, "moment_muB": -0.0}, "Cu_atom_farthest_off_a_site": {"height_A": 0.09, "neighbours_A": {"Cu": [2.23, 2.29, 2.29, 2.3, 2.32, 2.34, 2.37, 2.39]}, "next_atom_beyond_those_A": 3.04, "Voronoi_volume_A3": 10.7, "from_the_nearest_Cu_site_A": 1.91}, "Ni_to_that_A": 4.17, "host_atoms_well_off_their_sites": 1, "over_the_lowest_form_eV": {"r²SCAN": 0.13}}], "main_hops": [{"hop": 1, "between_forms": ["D", "D"], "atoms_that_move_A": [["Ni", 2.01]], "Ni_at_the_top": {"height_A": 0.06, "neighbours_A": {"Cu": [2.21, 2.29, 2.3, 2.32, 2.32, 2.6, 2.61, 2.69, 2.71]}, "next_atom_beyond_those_A": 3.12, "Voronoi_volume_A3": 11.7, "Bader_charge_e": -0.09, "moment_muB": 0.0}, "top_over_its_two_ends_eV": {"r²SCAN": [0.43, 0.43]}, "top_over_the_lowest_form_eV": {"r²SCAN": 0.55}}, {"hop": 2, "between_forms": ["one that isn't listed", "D"], "atoms_that_move_A": [["Cu", 2.15], ["Cu", 2.12], ["Ni", 2.0]], "Ni_at_the_top": {"height_A": 0.25, "neighbours_A": {"Cu": [2.26, 2.27, 2.3, 2.32, 2.5, 2.56, 2.57]}, "next_atom_beyond_those_A": 2.85, "Voronoi_volume_A3": 12.3, "Bader_charge_e": -0.06, "moment_muB": 0.0}, "top_over_the_lowest_form_eV": {"r²SCAN": 0.73}}, {"hop": 3, "between_forms": ["D", "E"], "atoms_that_move_A": [["Cu", 2.45], ["Cu", 2.21], ["Ni", 2.11]], "Ni_at_the_top": {"height_A": 0.26, "neighbours_A": {"Cu": [2.26, 2.27, 2.28, 2.34, 2.4, 2.44, 2.44, 2.45]}, "next_atom_beyond_those_A": 3.07, "Voronoi_volume_A3": 11.4, "Bader_charge_e": -0.08, "moment_muB": -0.0}, "top_over_its_two_ends_eV": {"r²SCAN": [0.68, 0.67]}, "top_over_the_lowest_form_eV": {"r²SCAN": 0.79}}], "lowest_route_along_[1-10]": {"hops_in_a_repeat": 2, "repeat_A": {"[1-10]": 2.53, "[11-6]": 0.0}, "highest_hop": 1, "migration_barrier_eV": {"r²SCAN": 0.55, "PBEsol": 0.56, "RPBE": 0.46}}, "lowest_route_along_[11-6]": {"hops_in_a_repeat": 12, "repeat_A": {"[1-10]": 0.0, "[11-6]": 11.02}, "highest_hop": 3, "migration_barrier_eV": {"r²SCAN": 0.79, "PBEsol": 0.81, "RPBE": 0.68}}}], "result": {"in the perfect crystal": {"carried_in_r²SCAN_by": "Ni in place of Cu, with one Cu vacancy", "activation_energy_eV": {"r²SCAN": 2.28, "PBEsol": 2.38, "RPBE": 1.98}}, "along [1-10]": {"carried_in_r²SCAN_by": "Ni as an interstitial, or on a site beside an interstitial Cu atom", "activation_energy_eV": {"r²SCAN": 1.34, "PBEsol": 1.37, "RPBE": 1.16}}, "along [11-6]": {"carried_in_r²SCAN_by": "Ni in place of Cu, with one Cu vacancy", "activation_energy_eV": {"r²SCAN": 1.49, "PBEsol": 1.53, "RPBE": 1.29}}, "segregation_energy_eV_negative_if_bound": {"r²SCAN": -0.04, "PBEsol": -0.04, "RPBE": -0.04}, "easiest_top_over_the_lowest_state_in_the_perfect_crystal_eV": {"r²SCAN": 1.3, "PBEsol": 1.34, "RPBE": 1.13}, "easiest_direction_less_the_perfect_crystal_eV": {"r²SCAN": -0.94, "PBEsol": -1.01, "RPBE": -0.81}, "agreement": "The methods agree on the sign. In r²SCAN, PBEsol and RPBE the activation energy is lower along the boundary. They span 0.20 eV, or 20% of the largest.", "with_the_segregation_energy_counted": {"about": "That difference plus the segregation energy is the change in the activation energy of the flux of Ni, while it's dilute and in equilibrium with the perfect crystal. A strongly bound one soon fills its sites, and then gains less.", "easiest_direction_less_the_perfect_crystal_eV": {"r²SCAN": -0.98, "PBEsol": -1.04, "RPBE": -0.85}, "agreement": "The methods agree on the sign. In r²SCAN, PBEsol and RPBE that flux has a lower activation energy along the boundary. They span 0.19 eV, or 18% of the largest."}, "log10_rates": {"about": "The common logarithm of (kT/h) exp(−E/kT), per second, with that activation energy as E. The prefactor is assumed, and entropies and correlation are left out, so it may be off by a few powers of ten.", "at_100_C": {"easiest direction": {"r²SCAN": -5.2, "PBEsol": -5.6, "RPBE": -2.8, "spread": 2.8}, "perfect crystal": {"r²SCAN": -17.9, "PBEsol": -19.3, "RPBE": -13.9, "spread": 5.4}}, "at_400_C": {"easiest direction": {"r²SCAN": 3.1, "PBEsol": 2.9, "RPBE": 4.5, "spread": 1.6}, "perfect crystal": {"r²SCAN": -3.9, "PBEsol": -4.7, "RPBE": -1.7, "spread": 3.0}}}}, "structures": {"of": "Ni as an interstitial, or on a site beside an interstitial Cu atom, at the boundary, relaxed in r²SCAN", "cell_A": [[10.1135, 0.0, 0.0], [5.0567, 11.0209, 0.0], [0.0, 0.0, 23.4153]], "boundary_at_z_A": 11.71, "symbols": "Cu Cu Cu Cu Cu Cu Cu Cu Cu Cu Cu Cu Cu Cu Cu Cu Cu Cu Cu Cu Cu Cu Cu Cu Cu Cu Cu Cu Cu Cu Cu Cu Cu Cu Cu Cu Cu Cu Cu Cu Cu Cu Cu Cu Cu Cu Cu Cu Cu Cu Cu Cu Cu Cu Cu Cu Cu Cu Cu Cu Cu Cu Cu Cu Cu Cu Cu Cu Cu Cu Cu Cu Cu Cu Cu Cu Cu Cu Cu Cu Cu Cu Cu Cu Cu Cu Cu Cu Cu Cu Cu Cu Cu Cu Cu Cu Cu Cu Cu Cu Cu Cu Cu Cu Cu Cu Cu Cu Cu Cu Cu Cu Cu Cu Cu Cu Cu Cu Cu Cu Cu Cu Cu Cu Cu Cu Cu Cu Cu Cu Cu Cu Cu Cu Cu Cu Cu Cu Cu Cu Cu Cu Cu Cu Cu Cu Cu Cu Cu Cu Cu Cu Cu Cu Cu Cu Cu Cu Cu Cu Cu Cu Cu Cu Cu Cu Cu Cu Cu Cu Cu Cu Cu Cu Cu Cu Cu Cu Cu Cu Cu Cu Cu Cu Cu Cu Cu Cu Cu Cu Cu Cu Cu Cu Cu Cu Cu Cu Cu Cu Cu Cu Cu Cu Cu Cu Cu Cu Cu Cu Cu Cu Cu Cu Cu Cu Cu Cu Cu Cu Cu Cu Cu Cu Ni", "lowest_form_A": [[1.26, 10.59, 0.04], [1.26, 7.37, 0.92], [0.0, 1.46, 1.1], [1.26, 3.48, 1.74], [0.0, 9.27, 1.76], [0.0, 3.76, 21.65], [1.26, 8.99, 21.68], [0.0, 6.97, 22.31], [1.26, 1.86, 22.49], [1.26, 5.08, 23.37], [3.79, 10.59, 0.04], [3.79, 7.37, 0.92], [2.53, 1.46, 1.1], [3.79, 3.48, 1.74], [2.53, 9.27, 1.76], [2.53, 3.76, 21.65], [3.79, 8.99, 21.68], [2.53, 6.97, 22.31], [3.79, 1.86, 22.49], [3.79, 5.08, 23.37], [6.32, 10.59, 0.04], [6.32, 7.37, 0.92], [5.06, 1.46, 1.1], [6.32, 3.48, 1.74], [5.06, 9.27, 1.76], [5.06, 3.76, 21.65], [6.32, 8.99, 21.68], [5.06, 6.97, 22.31], [6.32, 1.86, 22.49], [6.32, 5.08, 23.37], [8.85, 10.59, 0.04], [8.85, 7.37, 0.92], [7.58, 1.46, 1.1], [8.85, 3.48, 1.74], [7.58, 9.27, 1.76], [7.58, 3.76, 21.65], [8.85, 8.99, 21.68], [7.58, 6.97, 22.31], [8.85, 1.86, 22.49], [8.85, 5.08, 23.37], [0.0, 5.63, 2.3], [1.26, 0.12, 2.7], [1.26, 7.69, 3.33], [-0.0, 2.14, 3.47], [1.26, 4.23, 4.1], [-0.0, 9.68, 4.28], [0.0, 6.24, 4.9], [1.26, 0.66, 5.1], [-0.0, 2.74, 5.82], [1.26, 8.24, 5.84], [1.27, 4.79, 6.54], [-0.0, 10.25, 6.78], [0.01, 6.8, 7.39], [1.26, 1.22, 7.47], [0.01, 3.34, 8.2], [1.26, 8.8, 8.35], [-0.0, 7.19, 9.88], [0.01, 10.85, 9.4], [1.27, 6.04, 11.65], [1.37, 1.92, 9.73], [-0.01, 4.23, 10.57], [1.26, 9.09, 10.79], [1.3, 3.87, 12.77], [1.38, 0.25, 11.65], [0.13, 2.19, 11.62], [0.01, 9.53, 12.82], [1.27, 7.53, 13.5], [-0.02, 1.8, 13.8], [-0.0, 5.45, 14.15], [1.27, 10.92, 14.4], [1.28, 3.37, 15.14], [0.0, 8.9, 15.21], [1.27, 6.81, 15.89], [0.0, 1.29, 16.11], [-0.0, 4.79, 16.69], [1.27, 10.35, 16.85], [-0.0, 8.3, 17.58], [1.27, 2.76, 17.6], [1.27, 6.22, 18.31], [0.0, 0.74, 18.54], [0.0, 4.19, 19.16], [1.26, 9.77, 19.3], [-0.0, 7.68, 19.94], [1.27, 2.19, 20.09], [1.26, 5.64, 20.71], [0.0, 0.12, 21.12], [2.53, 5.63, 2.3], [3.79, 0.12, 2.71], [3.79, 7.69, 3.33], [2.53, 2.14, 3.47], [3.79, 4.23, 4.11], [2.53, 9.68, 4.27], [2.53, 6.24, 4.9], [3.79, 0.67, 5.14], [2.53, 2.74, 5.82], [3.79, 8.24, 5.84], [3.8, 4.79, 6.54], [2.52, 10.24, 6.77], [2.53, 6.8, 7.39], [3.78, 1.23, 7.59], [2.54, 3.34, 8.18], [3.79, 8.8, 8.35], [3.77, 5.32, 8.98], [2.52, 10.83, 9.38], [2.52, 7.22, 9.87], [3.82, 1.99, 9.97], [2.47, 4.0, 10.61], [3.79, 9.06, 10.8], [3.76, 5.95, 11.65], [3.84, 0.38, 11.74], [3.8, 3.71, 12.66], [2.52, 9.52, 12.82], [3.81, 7.53, 13.46], [2.47, 1.78, 13.38], [2.56, 5.45, 14.12], [3.79, 10.87, 14.43], [3.78, 3.32, 15.05], [2.53, 8.88, 15.21], [3.8, 6.81, 15.86], [2.52, 1.34, 15.97], [2.54, 4.79, 16.67], [3.79, 10.32, 16.87], [2.53, 8.28, 17.59], [3.79, 2.75, 17.56], [3.8, 6.22, 18.29], [2.53, 0.76, 18.5], [2.53, 4.19, 19.14], [3.79, 9.76, 19.32], [2.53, 7.67, 19.94], [3.79, 2.19, 20.08], [3.79, 5.64, 20.71], [2.53, 0.12, 21.11], [5.06, 5.62, 2.3], [6.32, 0.12, 2.71], [6.32, 7.69, 3.33], [5.06, 2.14, 3.48], [6.32, 4.23, 4.11], [5.05, 9.68, 4.26], [5.06, 6.24, 4.9], [6.32, 0.67, 5.14], [5.06, 2.72, 5.86], [6.32, 8.24, 5.83], [6.32, 4.79, 6.54], [5.05, 10.23, 6.76], [5.05, 6.8, 7.4], [6.32, 1.23, 7.6], [5.05, 3.32, 8.22], [6.32, 8.78, 8.35], [6.31, 5.32, 8.97], [5.06, 10.83, 9.38], [5.04, 7.19, 9.89], [6.31, 2.0, 9.98], [5.04, 4.03, 10.61], [6.32, 9.01, 10.81], [6.3, 5.96, 11.65], [6.33, 0.38, 11.75], [6.33, 3.71, 12.65], [5.07, 9.54, 12.81], [6.33, 7.53, 13.46], [5.06, 1.78, 13.43], [5.06, 5.41, 14.05], [6.33, 10.88, 14.42], [6.32, 3.32, 15.05], [5.06, 8.87, 15.2], [6.32, 6.8, 15.86], [5.06, 1.33, 15.97], [5.05, 4.77, 16.63], [6.33, 10.33, 16.87], [5.06, 8.28, 17.58], [6.32, 2.76, 17.56], [6.31, 6.22, 18.29], [5.06, 0.76, 18.49], [5.06, 4.19, 19.13], [6.32, 9.76, 19.32], [5.06, 7.67, 19.94], [6.32, 2.19, 20.08], [6.32, 5.64, 20.7], [5.06, 0.12, 21.11], [7.58, 5.62, 2.3], [8.85, 0.12, 2.7], [8.85, 7.69, 3.33], [7.58, 2.14, 3.47], [8.85, 4.23, 4.1], [7.58, 9.68, 4.27], [7.58, 6.24, 4.89], [8.85, 0.67, 5.12], [7.58, 2.73, 5.83], [8.85, 8.24, 5.84], [8.85, 4.79, 6.52], [7.58, 10.23, 6.76], [7.58, 6.8, 7.38], [8.85, 1.23, 7.52], [7.57, 3.33, 8.19], [8.86, 8.78, 8.35], [8.84, 5.35, 8.91], [7.61, 10.79, 9.35], [7.58, 7.2, 9.88], [8.78, 1.96, 9.82], [7.61, 4.03, 10.61], [8.85, 9.08, 10.79], [8.81, 6.03, 11.68], [8.82, 0.32, 11.72], [8.85, 3.8, 12.74], [7.61, 9.51, 12.82], [8.87, 7.53, 13.52], [7.61, 1.78, 13.43], [7.57, 5.43, 14.09], [8.85, 10.92, 14.39], [8.82, 3.37, 15.14], [7.59, 8.88, 15.21], [8.85, 6.81, 15.89], [7.6, 1.34, 15.98], [7.57, 4.79, 16.67], [8.85, 10.35, 16.85], [7.59, 8.28, 17.59], [8.84, 2.76, 17.6], [8.85, 6.22, 18.31], [7.59, 0.76, 18.5], [7.58, 4.19, 19.14], [8.85, 9.77, 19.3], [7.58, 7.67, 19.94], [8.85, 2.19, 20.09], [8.85, 5.64, 20.71], [7.58, 0.12, 21.11], [1.28, 5.35, 8.93]], "top_of_the_easiest_route_A": [[1.26, 10.59, 0.04], [1.26, 7.37, 0.92], [0.0, 1.46, 1.1], [1.26, 3.48, 1.74], [0.0, 9.27, 1.76], [0.0, 3.76, 21.65], [1.26, 8.99, 21.68], [0.0, 6.97, 22.31], [1.26, 1.86, 22.49], [1.26, 5.08, 23.37], [3.79, 10.59, 0.04], [3.79, 7.37, 0.92], [2.53, 1.46, 1.1], [3.79, 3.48, 1.74], [2.53, 9.27, 1.76], [2.53, 3.76, 21.65], [3.79, 8.99, 21.68], [2.53, 6.97, 22.31], [3.79, 1.86, 22.49], [3.79, 5.08, 23.37], [6.32, 10.59, 0.04], [6.32, 7.37, 0.92], [5.06, 1.46, 1.1], [6.32, 3.48, 1.74], [5.06, 9.27, 1.76], [5.06, 3.76, 21.65], [6.32, 8.99, 21.68], [5.06, 6.97, 22.31], [6.32, 1.86, 22.49], [6.32, 5.08, 23.37], [8.85, 10.59, 0.04], [8.85, 7.37, 0.92], [7.58, 1.46, 1.1], [8.85, 3.48, 1.74], [7.58, 9.27, 1.76], [7.58, 3.76, 21.65], [8.85, 8.99, 21.68], [7.58, 6.97, 22.31], [8.85, 1.86, 22.49], [8.85, 5.08, 23.37], [-0.0, 5.63, 2.3], [1.26, 0.11, 2.67], [1.26, 7.68, 3.34], [-0.0, 2.15, 3.45], [1.26, 4.24, 4.1], [-0.0, 9.67, 4.28], [0.0, 6.24, 4.92], [1.26, 0.65, 5.03], [-0.01, 2.76, 5.78], [1.26, 8.23, 5.86], [1.26, 4.8, 6.56], [-0.01, 10.24, 6.77], [0.0, 6.79, 7.44], [1.26, 1.23, 7.33], [-0.01, 3.34, 8.15], [1.26, 8.8, 8.36], [1.26, 5.33, 9.05], [0.0, 10.85, 9.39], [-0.01, 7.28, 9.95], [1.25, 1.84, 9.56], [0.04, 3.86, 10.65], [1.26, 9.16, 10.8], [1.25, 5.94, 11.61], [1.26, -0.34, 11.08], [1.27, 3.88, 12.84], [-0.04, 9.63, 12.76], [1.27, 7.59, 13.38], [-0.02, 1.83, 13.69], [-0.02, 5.49, 14.1], [1.27, 10.89, 14.41], [1.27, 3.37, 15.18], [0.0, 8.87, 15.16], [1.27, 6.82, 15.84], [-0.0, 1.33, 16.09], [-0.01, 4.81, 16.68], [1.27, 10.33, 16.84], [0.0, 8.28, 17.56], [1.26, 2.78, 17.62], [1.26, 6.23, 18.3], [-0.0, 0.75, 18.54], [-0.0, 4.21, 19.16], [1.26, 9.76, 19.3], [-0.0, 7.68, 19.94], [1.26, 2.2, 20.1], [1.26, 5.65, 20.71], [-0.0, 0.12, 21.12], [2.53, 5.63, 2.3], [3.79, 0.12, 2.7], [3.79, 7.68, 3.33], [2.53, 2.15, 3.45], [3.8, 4.24, 4.1], [2.52, 9.67, 4.28], [2.52, 6.24, 4.92], [3.79, 0.67, 5.11], [2.53, 2.76, 5.78], [3.78, 8.21, 5.84], [3.79, 4.8, 6.55], [2.53, 10.24, 6.77], [2.52, 6.79, 7.44], [3.8, 1.26, 7.5], [2.53, 3.34, 8.15], [3.78, 8.77, 8.34], [3.74, 5.28, 9.02], [2.51, 10.85, 9.38], [2.53, 7.28, 9.95], [3.78, 1.94, 9.9], [2.48, 3.86, 10.64], [3.93, 9.21, 10.76], [3.76, 5.88, 11.65], [3.61, 0.52, 11.81], [3.78, 3.67, 12.69], [2.57, 9.63, 12.77], [3.81, 7.55, 13.41], [2.55, 1.83, 13.7], [2.55, 5.49, 14.11], [3.79, 10.91, 14.47], [3.81, 3.37, 15.12], [2.53, 8.87, 15.16], [3.81, 6.81, 15.85], [2.54, 1.33, 16.09], [2.54, 4.81, 16.68], [3.79, 10.33, 16.88], [2.53, 8.28, 17.56], [3.8, 2.77, 17.6], [3.8, 6.23, 18.3], [2.53, 0.75, 18.54], [2.53, 4.21, 19.16], [3.79, 9.76, 19.31], [2.53, 7.68, 19.94], [3.8, 2.2, 20.09], [3.79, 5.65, 20.71], [2.53, 0.12, 21.12], [5.06, 5.62, 2.3], [6.32, 0.12, 2.72], [6.32, 7.67, 3.33], [5.06, 2.14, 3.47], [6.32, 4.23, 4.1], [5.05, 9.65, 4.26], [5.06, 6.23, 4.9], [6.32, 0.67, 5.14], [5.06, 2.74, 5.83], [6.32, 8.21, 5.85], [6.32, 4.78, 6.55], [5.06, 10.19, 6.71], [5.05, 6.78, 7.41], [6.32, 1.23, 7.57], [5.05, 3.32, 8.21], [6.32, 8.78, 8.46], [6.32, 5.29, 9.0], [4.98, 10.84, 9.1], [4.99, 7.15, 9.85], [6.32, 1.99, 9.93], [5.03, 3.96, 10.63], [6.32, 8.35, 11.3], [6.31, 5.9, 11.67], [6.32, 0.46, 11.74], [6.32, 3.66, 12.66], [5.06, 9.6, 12.9], [6.32, 7.5, 13.56], [5.06, 1.75, 13.48], [5.06, 5.39, 14.06], [6.32, 10.92, 14.51], [6.32, 3.33, 15.07], [5.06, 8.88, 15.24], [6.32, 6.79, 15.89], [5.06, 1.34, 16.01], [5.07, 4.79, 16.67], [6.32, 10.33, 16.91], [5.06, 8.28, 17.6], [6.32, 2.77, 17.58], [6.32, 6.22, 18.31], [5.06, 0.76, 18.5], [5.06, 4.2, 19.15], [6.32, 9.76, 19.33], [5.06, 7.67, 19.95], [6.32, 2.19, 20.08], [6.32, 5.64, 20.72], [5.06, 0.12, 21.11], [7.58, 5.62, 2.3], [8.85, 0.12, 2.7], [8.85, 7.68, 3.33], [7.58, 2.14, 3.47], [8.84, 4.24, 4.1], [7.58, 9.65, 4.26], [7.58, 6.23, 4.9], [8.85, 0.67, 5.11], [7.58, 2.74, 5.83], [8.86, 8.21, 5.84], [8.84, 4.8, 6.55], [7.58, 10.19, 6.71], [7.58, 6.78, 7.41], [8.83, 1.26, 7.5], [7.58, 3.32, 8.21], [8.86, 8.78, 8.34], [8.9, 5.29, 9.02], [7.65, 10.84, 9.1], [7.64, 7.15, 9.85], [8.85, 1.94, 9.9], [7.6, 3.96, 10.63], [8.69, 9.21, 10.76], [8.87, 5.89, 11.65], [9.04, 0.52, 11.81], [8.87, 3.67, 12.7], [7.58, 9.6, 12.9], [8.84, 7.55, 13.41], [7.59, 1.76, 13.48], [7.59, 5.39, 14.06], [8.86, 10.91, 14.47], [8.83, 3.37, 15.12], [7.59, 8.88, 15.24], [8.84, 6.81, 15.85], [7.58, 1.34, 16.01], [7.58, 4.79, 16.67], [8.86, 10.33, 16.88], [7.59, 8.28, 17.6], [8.85, 2.77, 17.6], [8.84, 6.23, 18.3], [7.58, 0.76, 18.5], [7.58, 4.2, 19.15], [8.85, 9.76, 19.32], [7.58, 7.67, 19.95], [8.85, 2.2, 20.09], [8.85, 5.65, 20.71], [7.58, 0.12, 21.11], [1.28, 1.86, 11.77]]}, "notes_on_the_results": {"doubts": ["For Ni as an interstitial, or on a site beside an interstitial Cu atom, at the boundary: in this narrow cell it can travel through its periodic image, by a closed row of displaced atoms or by leaving a part of itself behind, which is no lone defect's route. Such forms, and the hops whose proposed paths do so, were set aside. "]}, "run_times": ["search for forms and paths on the learned potential PET-MAD, 24 runs (107 to 225 atoms): 2 to 5,309 s each on 8 vCPUs (AMD EPYC, AMD EPYC 9755).", "search for forms and paths on the learned potential PET-MAD, 3 runs (223 to 225 atoms): 2,850 to 8,546 s each on 16 vCPUs (AMD EPYC 9755).", "force constants on the learned potential PET-MAD, from which DFT's optimiser starts, 61 runs (223 to 225 atoms): 79 to 296 s each on 8 vCPUs (AMD EPYC 9755, AMD EPYC 9845).", "r²SCAN relaxations of forms, paths and saddles in the DFT code, 66 runs (223 to 225 atoms): 24 to 249 s each on one H100.", "r²SCAN single point, with a search for lower electronic states, in the DFT code, 24 runs (223 to 225 atoms): 56 to 75 s each on one H100.", "PBEsol stresses of the perfect crystal, for its lattice, in the DFT code (1 atoms): 4 s on 16 vCPUs (AMD EPYC).", "PBEsol single point, with a search for lower electronic states, in the DFT code, 11 runs (223 to 225 atoms): 37 to 40 s each on one H100.", "RPBE stresses of the perfect crystal, for its lattice, in the DFT code (1 atoms): 5 s on 16 vCPUs (AMD EPYC).", "RPBE single point, with a search for lower electronic states, in the DFT code, 11 runs (223 to 225 atoms): 36 to 39 s each on one H100.", "PBEsol single point, with a search for lower electronic states, in the DFT code, 5 runs (107 to 224 atoms): 20 to 35 s each on one H200.", "RPBE single point, with a search for lower electronic states, in the DFT code, 5 runs (107 to 224 atoms): 22 to 37 s each on one H200.", "r²SCAN relaxations of forms, paths and saddles in the DFT code, 8 runs (107 to 108 atoms): 525 to 1,811 s each on 8 vCPUs (AMD EPYC, Intel Xeon).", "r²SCAN single point, with a search for lower electronic states, in the DFT code, 5 runs (107 to 108 atoms): 26 to 34 s each on one H200.", "r²SCAN single point, with a search for lower electronic states, in the DFT code (108 atoms): 338 s on 16 vCPUs (AMD EPYC).", "PBEsol single point, with a search for lower electronic states, in the DFT code (108 atoms): 311 s on 8 vCPUs (AMD EPYC).", "RPBE single point, with a search for lower electronic states, in the DFT code (108 atoms): 339 s on 8 vCPUs (AMD EPYC)."]}